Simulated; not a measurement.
{"formula": "Na2Li2B2O5", "space_group": "Cmcm", "property": "elastic stiffness", "method": {"name": "r²SCAN, from the stresses under small strains with the atoms relaxed, at 0 K", "program": "dft", "known_error": "In our tests of r²SCAN on semiconductors and insulators without moments, the bulk modulus was typically 6% from the measured one (167 crystals), and the shear modulus 4%, mostly too high (57)."}, "notes": ["The remaining notes are on the crystal's structure and ground state.", "The gap in r²SCAN is typically 20 to 30% too narrow, by our tests."], "caution": "Some of these results are doubtful; see the notes after them.", "structure": {"cell": {"a": 3.275, "b": 9.978, "c": 13.365}, "sites": [["Na", "4a", 0, 0, 0], ["Na", "4c", 0, 0.1235, 0.25], ["Li", "8f", 0, 0.2899, 0.5688], ["B", "8f", 0, 0.4105, 0.1523], ["O", "4c", 0, 0.3552, 0.25], ["O", "8f", 0, 0.3179, 0.0764], ["O", "8f", 0, 0.4561, 0.6355]], "relaxed_in": "r²SCAN", "starting_structure": "a measured one from the Crystallography Open Database"}, "values": {"bulk_modulus_GPa": null, "shear_modulus_GPa": null, "young_modulus_GPa": null, "poisson_ratio": null, "elastically_stable": null, "elastic_constants_GPa": null, "density_g_per_cm3": 2.46}, "ground_state": {"method": "r²SCAN", "program": "dft", "energy_above_hull_meV_per_atom": 0, "magnetic_order": "none"}, "notes_on_the_results": {"notes": ["A strain of about 1% moves atoms by up to 0.17 Å, too far for the stresses to be taken as linear in it, so there are no reliable elastic constants. The crystal is very soft along that motion, or unstable. Atoms of the site O1, counting that element's sites in the structure's order, move furthest, one of them roughly along a, under the strain ε₃ = −1%, ε₆ = +1.5% (x along a and y in the plane of a and b).", "A linear fit to the stresses all the same gives, in GPa, C₁₁ = 95.8, C₁₂ = 35.0, C₁₃ = 27.6, C₂₂ = 180, C₂₃ = 41.7, C₃₃ = 237, C₄₄ = 42.6, C₅₅ = 25.7, C₆₆ = 4.5 (atoms relaxed under strains of about 1%, x along a and y in the plane of a and b). Hill's mean of those gives a bulk modulus of 74.7 GPa and a shear modulus of 28.7 GPa. These numbers may be far off, and don't count as results."]}, "run_times": {"this_property": ["r²SCAN relaxation in a fixed cell for the elastic constants, 6 runs (22 atoms, 96 k-points): from 12 s (5 steps) to 29 s (8 steps) on 16 vCPUs (AMD EPYC), summing to 1.7 min."]}}